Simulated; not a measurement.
{"formula": "V6ZnGa2", "space_group": "P-1", "property": "relaxed structure and formation energy", "method": {"name": "r²SCAN", "program": "dft", "known_error": "On magnetic metals in our tests, it missed measured formation enthalpies by 0.08 eV per atom and volumes by 2% on average. Its competing phases and elements may have used any of our builds. Put on one zero, their energies agreed within 0.13 meV per atom in nine of ten, but about one magnetic run in fifty ended in another state."}, "notes": ["A learned potential took the relaxation's first steps, and DFT finished it. No distortion of lower symmetry was looked for, except any that an order of spins or orbitals brings, so the crystal may be unstable against one.", "The hull is built from a list of measured and predicted phases of these elements, in the same method. Most of those were relaxed by a learned potential and then loosely by DFT, which in a few left the potential's cell as it was.", "In our tests the cohesive energies of 22 transition metals missed by 0.4 eV per atom on average, and a compound carries its elements' errors in proportion.", "The states at the Fermi level are averaged over about 0.1 eV.", "A label such as V1 counts that element's sites, in the structure's order.", "The formation energy is relative to bcc V, hcp Zn and α-Ga.", "Our list of phases has no other structure of this formula, so none was compared.", "r²SCAN can give a metal moments that are too large, or that the real one lacks, and can choose the wrong order."], "structure": {"cell": {"a": 2.594, "b": 6.685, "c": 7.42, "alpha": 102.56, "beta": 92.06, "gamma": 93.41}, "sites": [["V", "2i", 0.2512, 0.6547, 0.1059], ["V", "2i", 0.4008, 0.9975, 0.6728], ["V", "2i", 0.449, 0.3439, 0.2323], ["Zn", "1a", 0, 0, 0], ["Ga", "2i", 0.05, 0.3126, 0.5577]], "relaxed_in": "r²SCAN", "before_relaxation": {"source": "a calculated one from the Alexandria database", "space_group": "P-1", "cell": {"a": 2.588, "b": 6.646, "c": 7.411, "alpha": 101.54, "beta": 92.45, "gamma": 94.22}, "sites": [["V", "2i", 0.2206, 0.6526, 0.1032], ["V", "2i", 0.3989, 0.9955, 0.6716], ["V", "2i", 0.446, 0.3425, 0.2286], ["Zn", "1a", 0, 0, 0], ["Ga", "2i", 0.0528, 0.3132, 0.5588]]}}, "values": {"formation_energy_eV_per_atom": -0.135, "energy_above_hull_meV_per_atom": 118, "cohesive_energy_eV_per_atom": 4.04, "band_gap_eV": 0.0, "states_at_fermi_level_per_eV_per_atom": 0.53, "unenhanced_sommerfeld_coefficient_mJ_per_K2_per_mol_of_atoms": 1.26, "density_g_per_cm3": 6.77, "volume_Å3_per_atom": 13.91, "magnetic_order": "antiferromagnetic", "kind_of_order_is_decided_in_this_method": true, "net_moment_μB_per_formula_unit": 0.0, "dimensions_of_bonding": 3, "is_polar": false, "nearest_neighbours_Å": {"V–V": 2.53, "V–Ga": 2.57, "Zn–Zn": 2.59}, "neighbours": {"V1": "10 V at 2.53 to 3.16 Å, 2 Ga at 2.61 and 2.99 Å and 1 Zn at 2.70 Å", "V2": "4 Ga at 2.57 to 2.91 Å, 8 V (5 at 2.58 to 2.64 and 3 at 3.16 to 3.28 Å) and 2 Zn at 2.67 and 2.83 Å", "V3": "8 V (5 at 2.53 to 2.66 and 3 at 3.05 to 3.28 Å), 4 Ga (2 at 2.71 and 2 at 2.88 Å) and 2 Zn at 2.73 and 3.02 Å", "Zn": "2 Zn at 2.59 Å and 10 V at 2.67 to 3.02 Å", "Ga": "10 V at 2.57 to 2.99 Å and 3 Ga (2 at 2.59 and 1 at 2.84 Å)"}, "lowest_mixture_of_other_formulas": [{"formula": "V3Ga", "space_group": "Fm-3m", "share_of_atoms": 0.815, "formation_energy_eV_per_atom": -0.278, "structure_is_from": "our own calculations"}, {"formula": "VZn3", "space_group": "Pm-3m", "share_of_atoms": 0.148, "formation_energy_eV_per_atom": -0.106, "structure_is_from": "the Materials Project"}, {"formula": "VGa", "space_group": "P4/mmm", "share_of_atoms": 0.037, "formation_energy_eV_per_atom": -0.301, "structure_is_by_analogy": true}], "energy_above_that_mixture_meV_per_atom": 118}, "run_times": {"relaxation_and_ground_state": ["The learned potential PET-OMat, first guess at the structure, which DFT may not use (9 atoms): 8 s on 4 vCPUs (AMD EPYC).", "r²SCAN single point, 2 runs (9 atoms, 84 k-points, spin-polarised): 30 to 37 s each on 4 vCPUs (Intel Xeon).", "r²SCAN single point, 56 runs: from 12 s (9 atoms, 400 k-points, spin-polarised, light settings) to 83 s (18 atoms, 224 k-points, spin-polarised, light settings) on 16 vCPUs, summing to 28 min.", "r²SCAN relaxation, 5 runs (spin-polarised): from 35 s (9 atoms, 336 k-points, 7 steps) to 59 s (18 atoms, 192 k-points, 7 steps) on 16 vCPUs (AMD EPYC), summing to 4.0 min.", "r²SCAN single point, 2 runs (9 atoms, 390 k-points, spin-polarised, light settings): 4.2 to 6.8 min each on 16 vCPUs (AMD EPYC).", "r²SCAN single point with band energies (18 atoms, 480 k-points, bands at 474 k-points, spin-polarised): 1.9 min on 16 vCPUs (AMD EPYC).", "Together these used 12 vCPU-hours."]}}